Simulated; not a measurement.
{"formula": "HfGeO4", "space_group": "I4_1/a", "property": "relaxed structure and ground state", "method": {"name": "rVV10", "program": "VASP 6.6.1", "in_general": "The crystal is relaxed with density functional theory in VASP, a plane-wave PAW code, using rVV10, a nonlocal van der Waals functional, with spin. DFT starts from a learned potential's guess (PET-MAD or PET-OMat) where that lies near the starting structure, and from the starting structure too where the guess goes far. A few collinear magnetic orders are tried wherever a moment survives, and the relaxation keeps the starting symmetry unless such an order lowers it. All this is at 0 K, for perfectly ordered crystals, without zero-point energy, spin–orbit coupling or a Hubbard U. VASP gives the energies, forces and stresses, and our own optimiser moves the atoms and the cell, with the stress corrected for the finite cutoff."}, "structure": {"origin_choice": 2, "cell": {"a": 4.924, "c": 10.664}, "sites": [["Hf", "4a", 0, 0.25, 0.125], ["Ge", "4b", 0, 0.25, 0.625], ["O", "16f", 0.1743, 0.0197, 0.2927]], "relaxed_in": "rVV10", "starting_structure": "a measured one from the Crystallography Open Database", "before_relaxation": {"space_group": "I4_1/a", "origin_choice": 2, "cell": {"a": 4.862, "c": 10.497}, "sites": [["Hf", "4a", 0, 0.25, 0.125], ["Ge", "4b", 0, 0.25, 0.625], ["O", "16f", 0.1739, 0.0178, 0.2919]]}}, "values": {"volume_Å3_per_atom": 10.77, "density_g_per_cm3": 8.1, "formation_energy_eV_per_atom": -2.735, "band_gap_eV": 3.78, "least_direct_gap_eV": 3.78, "magnetic_order": "none"}, "measured": ["Measured at an unlisted temperature: a = 4.862 Å and c = 10.497 Å (Ennaciri et al., Journal of the Less Common Metals, 1986; COD 1001684). The relaxed volume is 4.2% larger. In the measured cell, the relaxed fractional coordinates put every atom within 0.02 Å of its measured place."], "notes_on_the_results": {"notes": ["Relaxed HfGeO₄: space group I4_1/a, 12 atoms in the primitive cell, 10.77 Å³ per atom, 8.10 g/cm³", "Neighbours: Hf has 8 O (4 at 2.15 and 4 at 2.28 Å) [HfO₈ triangular dodecahedron]. Ge has 4 O at 1.81 Å [GeO₄ tetrahedron, angles 104 to 122°]. O has 1 Ge at 1.81 Å and 2 Hf at 2.15 and 2.28 Å. The shortest Hf–Ge distance is 3.48 Å, Hf–Hf 3.63 Å and Ge–Ge 3.63 Å.", "Formation energy: −2.735 eV per atom, from hcp Hf (space group P6_3/mmc), Ge (space group Fd-3m) and O₂ molecules.", "Magnetism: no moments survive from a start with parallel spins.", "Band gap (rVV10): 3.78 eV, direct, at Γ."]}, "run_times": {"this_calculation": ["VASP, rVV10 single point, 2 runs (12 atoms): 82 s (144 k-points) and 2.7 min (36 k-points, spin-polarised, light settings) on 16 vCPUs.", "The learned potential PET-OMat, finite-difference Hessian to precondition DFT's relaxation (12 atoms): 11 s on 4 vCPUs (AMD EPYC).", "VASP, rVV10 relaxation (12 atoms, 36 k-points, 3 steps): 1.8 min on 16 vCPUs (Intel Xeon).", "VASP, rVV10 single point with band energies (12 atoms, 75 k-points, bands at 83 k-points): 91 s on 16 vCPUs (AMD EPYC).", "Together these used 2.0 vCPU-hours."]}}